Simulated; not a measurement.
{"formula": "Cu2CdSnSe2S2", "space_group": "C2", "property": "point defect", "of": {"defect": "Co on Sn's site"}, "method": {"name": "DD-RSH-CAM supercell at one k-point, with the atoms held where r²SCAN left them after a search in PBEsol, and corrected for its size", "program": "VASP 6.6.1, with our DFT code for the band gap and the permittivities, and pydefect 0.10.1 for the correction", "known_error": "Only four levels of V to Ni in semiconductors were checked, which were 0.5 eV from measured ones on average and up to 1.2."}, "notes": ["Charges from +1 to −3 were calculated, in a supercell of 48 atoms whose images lie 10.6 Å apart. There, at one mean-value k-point, away from Γ, VASP relaxed 25 defect structures with PBEsol, and then, with r²SCAN, the best at each charge that the defect held. A relaxation stops, often at its first step in the second functional, once it is predicted to gain under 4 meV more in the first or 8 meV in the second, and that gain is counted. One that runs out of steps may have up to 50 meV left. The size correction (after Kumagai and Oba) uses a static permittivity of 12.2 to 12.8 by axis, from our DFT code's perturbation theory with r²SCAN. That functional gives this crystal a direct gap of only 0.12 eV, so the permittivity is a rough one, from a coarse k-mesh that avoids the points of high symmetry.", "Only the nearest neighbours are listed, so longer bonds may be left out.", "The remaining notes are on the crystal's structure and ground state.", "r²SCAN puts Cu's and Ag's filled d levels too high, so such a compound's gap is typically 0.6 to 1.1 eV too narrow, and can close."], "caution": "Some of these results are doubtful; see the notes after them.", "values": {"host_band_gap_eV": 1.2, "stable_charges": null, "transition_levels": [{"charges": "0/-2", "above_valence_band_eV": null, "below_conduction_band_eV": null}]}, "structure": {"cell": {"a": 12.514, "b": 5.706, "c": 5.722, "beta": 116.73}, "sites": [["Cu", "4c", 0.2497, 0, 0.7203], ["Cd", "2a", 0, 0.992, 0], ["Sn", "2b", 0, 0.5105, 0.5], ["Se", "4c", 0.143, 0.2598, 0.8858], ["S", "4c", 0.1374, 0.7453, 0.3945]], "relaxed_in": "r²SCAN", "starting_structure": "a calculated one from the Open Quantum Materials Database"}, "ground_state": {"method": "r²SCAN", "program": "our DFT code", "energy_above_hull_meV_per_atom": 16, "magnetic_order": "none"}, "notes_on_the_results": {"notes": ["Those differ slightly, which adds to the error of any difference between the runs, and can by itself fail a check.", "VASP then ran DD-RSH-CAM on four of the defect's structures and on the perfect cell, with the atoms held. Those are the states that were stable in r²SCAN or might become so, with any other spin that lay lowest in PBEsol but that neither of the two could hold, and the hybrid hasn't tested any other charge. The valence-band top is the perfect cell's highest level, moved by r²SCAN's step from its k-point to the true top, and the gap of 1.2 eV is DD-RSH-CAM's by our DFT code. These values leave out spin–orbit coupling, which hardly changes the ground state's gap. DD-RSH-CAM's share of exact exchange falls from 100% at short range to 8% at long range, which is the inverse of the crystal's electronic permittivity, and is half way between at 0.4 Å. In our tests DD-RSH-CAM gives Cu₂O its measured gap, but makes those of CuCl, CuBr and CuI 0.5 to 0.8 eV too wide.", "As the Fermi level rises through the gap, the defect's charge seems to go from 0 to −2. (0/−2) isn't settled, and came out 0.79 eV above the valence-band top and 0.40 eV below the conduction-band bottom. It takes more than one electron at once (negative U), and there the charge −1 lies 0.40 eV higher. No positive state was found to be stable in the gap.", "Counting from the valence-band top, the study from r²SCAN's energies, in HSE06's gap of 0.9 eV, has (+1/−1) at 0.39 eV. That puts (+1/−1) 0.47 eV below HSE06's conduction-band bottom. Not all of that study's levels are settled.", "At a charge of −2, with three unpaired electrons and 96% of the atoms' spin on one Co, it has 2 S at 2.28 Å and 2 Se at 2.43 Å, where Sn had 2 S at 2.46 Å and 2 Se at 2.56 Å. At a charge of 0, with one unpaired electron and 59% of the atoms' spin on one Co, it has 2 S at 2.23 Å and 2 Se at 2.38 Å, where Sn had 2 S at 2.46 Å and 2 Se at 2.56 Å.", "At a charge of 0, DD-RSH-CAM leaves a force of 1.7 eV/Å, net of any in the perfect cell, on an atom, so that state might gain up to some tenths of an eV by relaxing.", "Where Co has a partly filled d or f shell, its levels are less sure, since its structures and spins come from semilocal functionals, and a hybrid too can misplace such a shell. At a charge of 0 the host's own atoms have taken moments in the hybrid, which the runs without spin lack. That can make it far too stable, so these levels and energies can't be trusted."]}, "run_times": {"this_property": ["Our DFT code, r²SCAN DFPT permittivity and Born charges with their ground state (8 atoms, 200 k-points, 10×10×10 k-mesh for the density and further k-points of its own for the field's response): 2.1 min on 16 vCPUs (AMD EPYC).", "Our DFT code, RPA@r²SCAN dielectric matrix at one q-point with its ground state (8 atoms, 4 k-points, 761 empty bands, 150 eV screening cutoff): 20 s on 16 vCPUs (AMD EPYC).", "Our DFT code, DD-RSH-CAM single point (8 atoms, 75 k-points): 1.9 min on 16 vCPUs (AMD EPYC).", "Our DFT code, DD-RSH-CAM's screened stand-in single point with band energies (8 atoms, 75 k-points, bands at 1 k-point): 2.1 min on 16 vCPUs (AMD EPYC).", "Our DFT code, r²SCAN single point (8 atoms, 48 k-points): 10 s on 4 vCPUs (AMD EPYC).", "Our DFT code, HSE06 single point with band energies, 2 runs (8 atoms, 75 k-points): 2.0 min (bands at 1 k-point) and 2.0 min (bands at 5 k-points) on 16 vCPUs (AMD EPYC).", "Our DFT code, HSE06 single point (8 atoms, 75 k-points): 82 s on 16 vCPUs (AMD EPYC).", "Our DFT code, r²SCAN single point with band energies (8 atoms, 5×5×5 k-mesh, bands at 4 k-points): 16 s on 4 vCPUs (AMD EPYC).", "Our DFT code, r²SCAN DFPT permittivity and Born charges with their ground state (8 atoms, 48 k-points): 2.9 min on 16 vCPUs (AMD EPYC).", "Our DFT code, r²SCAN DFPT Γ-point phonons with their ground state (8 atoms, 48 k-points): 16 min on 16 vCPUs (AMD EPYC).", "pydefect, finite-size charge corrections, 32 runs: 2 to 3 s each on 4 vCPUs (AMD EPYC), summing to 68 s.", "Its runs, timed or not, include those on the perfect crystal, and the semilocal search for the defect's structures."]}}